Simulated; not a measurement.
{"formula": "BaAg2Se2", "space_group": "P-3m1", "property": "band gap", "method": {"name": "HSE06, without phonons or spin–orbit coupling, but for the values that name the coupling", "program": "dft", "known_error": "In our tests on 80 compounds of Cu or Ag, HSE06 missed the measured gap by 0.35 eV on average, and was usually too narrow."}, "caution": "The crystal's structure or ground state is in some doubt; see the notes after the results.", "structure": {"cell": {"a": 4.512, "c": 7.425}, "sites": [["Ag", "2d", "1/3", "2/3", 0.3744], ["Ba", "1a", 0, 0, 0], ["Se", "2d", "1/3", "2/3", 0.7434]], "relaxed_in": "r²SCAN+rVV10", "starting_structure": "a calculated one from the Alexandria database"}, "values": {"band_gap_eV": 1.61, "gap_type": "direct", "valence_top_at": "Γ", "conduction_bottom_at": "Γ", "least_direct_gap_eV": 1.61, "band_gap_with_spin_orbit_eV": 1.52}, "ground_state": {"method": "r²SCAN+rVV10", "program": "dft", "energy_above_hull_meV_per_atom": 18, "band_gap_eV": 1.08, "magnetic_order": "none"}, "notes_on_the_results": {"notes": ["The gap with spin–orbit coupling is HSE06's, less the 0.09 eV that the coupling takes from the gap in r²SCAN on this structure.", "The remaining notes are on the crystal's structure and ground state.", "The crystal lies 18 meV per atom above another structure of this formula, one built by analogy with a form of BaAg₂Te₂, in space group Pnma."]}, "run_times": {"this_property": ["HSE06 single point (5 atoms, 144 k-points): 17 s on 16 vCPUs (AMD EPYC).", "r²SCAN single point, 2 runs (5 atoms): 5 s (75 k-points) and 6 s (320 k-points) on 4 vCPUs (AMD EPYC).", "r²SCAN single point with band energies, 2 runs (5 atoms, 75 k-points): 6 s (bands at 7 k-points) and 11 s (bands at 68 k-points) on 4 vCPUs (AMD EPYC).", "r²SCAN+SOC single point with band energies (5 atoms, 75 k-points, with a search for the band edges over many further k-points): 7 s on 16 vCPUs (AMD EPYC).", "Together these used 8.3 vCPU-minutes.", "Of these, the runs added for a study of the band edges with spin–orbit coupling (methods run: r²SCAN, r²SCAN+SOC) used 3.7 vCPU-minutes.", "A calculation may also rest on runs that weren't added for it."]}}